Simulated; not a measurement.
{"material": "amorphous SiO₂/largely crystalline HfO₂ with an oxide layer of 75% Ti and 25% Hg", "family": "dipole layers between amorphous silica and largely crystalline hafnia", "design": {"dopant": "Ti", "codopant": "Hg", "share": 25}, "added_cations_1e14_per_cm2": {"Hg": 1.81, "Ti": 5.44}, "method": "Learned potentials made this structure. NEP89 quenched the two films, and PET-MAD relaxed them, and then, with every mass set to 25 u, melted the middle of the stack at 5000 K, held it at 3200 K for 4.5 ps, cooled it to 1400 K in 9 ps and then to 100 K, and relaxed it. r²SCAN at 500 eV (PAW, Γ point, dipole correction) then relaxed it for up to 12 steps, towards 0.12 eV/Å. Atoms tagged 0 stayed where the potentials put them, and those tagged 2 moved as one body. The undoped stacks' and crystalline oxides' values were calculated beforehand in the DFT code, with the same PAW files. A threshold shift is the vacuum step of a blank, which is the same stack with a layer of HfO₂, less this stack's.", "check_against_measurements": "This method missed its check: for six elements, differences between mean shifts were 0.32 V off, where 0.25 was allowed and predicting no change gives 0.44. That supports a large change's direction, and not its size. The other quantities are unchecked. No measured shift was compared for Hg. Measured with Ti alone, in other stacks: about +0.25 V for 1 nm of its oxide (Maeng et al., Applied Physics Letters 96, 082905, 2010).", "limits": "There is no silicon channel, gate metal or fixed charge, and the layer was put at the interface by hand. The potentials have no explicit long-range electrostatics. PET-MAD's energies favour large dipoles more than r²SCAN's do, so it probably exaggerates differences between layers. The slab's free faces can set its gap. The melt's height is fixed by an assumed volume for each oxide, which the added thickness mostly repeats.", "note": "This is one small glass. Its step scatters from glass to glass by 0.6 to 1.2 V, depending on the layer, so only the mean of many is a prediction. A state's shares are as the DFT code divides it among the atoms, and another division would give other shares.", "zero_of_the_shifts": "The blank only adds HfO₂ to HfO₂, which should shift nothing, yet its vacuum step lies 0.26 ± 0.05 V from that of the stack with no layer, for an unknown cause. So the zero of these shifts is unsure by about that much, and those from the blank were mostly more negative than the measured ones.", "threshold_shift_of_all_cells_V": {"mean": -0.39, "standard_error": 0.068, "cells": 112, "mean_from_the_stack_with_no_layer": -0.12}, "r2SCAN": {"vacuum_step_hafnia_less_silica_eV": -1.464, "slab_gap_eV": 3.227, "highest_filled_state_shares": {"Si": 0.0, "O": 0.82, "Hf": 0.03, "Ti": 0.05, "Hg": 0.09}, "lowest_empty_state_shares": {"Si": 0.0, "O": 0.2, "Hf": 0.03, "Ti": 0.77, "Hg": 0.0}, "threshold_shift_V": -0.402, "largest_force_left_eV_per_angstrom": 0.087, "dopants": {"Hg": {"effective_coordination_number": 2.41, "oxygen_bond_angstrom": 2.07, "share_of_its_oxygens_on_Si": 0.4, "share_of_its_oxygens_on_Hf": 0.2}, "Ti": {"effective_coordination_number": 4.26, "oxygen_bond_angstrom": 1.873, "share_of_its_oxygens_on_Si": 0.22, "share_of_its_oxygens_on_Hf": 0.61}}, "Si_O_Si_bridges": 43, "oxygens_on_one_Si": 10, "O_O_bonds": 0}, "structure_from_the_learned_potentials": {"cell_angstrom": [10.5, 10.5, 29.0], "elements": "Si O O O O Si O Si O O O O O O O O Si O O O O Si Si O Si Si Si Si O O O O O O O O O Si O O O Si Si O O O Si O Si Si Si Si O O Si O O O O O O O Si Si O O Si Si O Si O O O O O O O Hf O O O O O O Hf Hf Hf Hf Hf Hf Hf O O Hf Hf Hf Hf Hf Hf Hf Hf Hf Hf O O O O O Hf O O O Hf O O Hf O O O O O O O O O O O O O Hf O O Hf O O O O O Hf O O O O O O O O Ti O O O O Ti Ti Hg Ti O O Ti Hg O O Ti O O O", "tags": "0000011001100101111111111000100010000001101111100111010010010100111111102211121211121211122221211111122122122111212211122212221222112222111221121111111111111111111111", "positions_angstrom": [[9.438, 1.567, 7.523], [3.667, 6.087, 7.683], [10.252, 8.343, 5.903], [7.912, 2.169, 7.676], [0.241, 3.894, 8.804], [9.362, 8.13, 13.899], [3.103, 6.584, 13.06], [0.986, 3.529, 7.431], [6.335, 0.138, 7.438], [5.55, 5.778, 12.033], [5.562, 0.288, 11.901], [3.45, 8.221, 9.206], [4.907, 9.695, 5.546], [1.518, 2.372, 10.81], [9.073, 8.654, 8.402], [0.419, 3.873, 17.891], [9.724, 5.349, 12.785], [6.583, 2.718, 11.674], [10.475, 5.207, 11.321], [4.753, 9.305, 14.135], [9.181, 9.612, 13.217], [6.065, 7.001, 11.03], [4.126, 5.333, 12.742], [9.027, 6.799, 13.009], [9.844, 4.784, 9.848], [6.342, 1.71, 7.793], [2.511, 9.424, 8.616], [1.383, 8.343, 6.106], [0.331, 9.015, 17.983], [2.467, 2.821, 7.553], [5.47, 8.047, 7.486], [5.261, 2.635, 6.977], [4.037, 2.099, 11.023], [9.355, 0.16, 6.743], [1.267, 4.969, 6.757], [10.402, 2.577, 6.667], [9.43, 6.233, 9.143], [3.481, 10.419, 5.958], [10.253, 1.352, 8.917], [1.846, 10.438, 9.649], [5.361, 6.519, 9.643], [2.72, 5.62, 6.436], [1.814, 1.481, 14.623], [8.692, 3.658, 10.296], [5.978, 1.647, 9.4], [5.439, 8.29, 11.729], [2.79, 2.73, 11.805], [7.583, 8.795, 6.158], [6.082, 9.27, 6.622], [5.564, 1.632, 10.976], [4.676, 9.501, 12.491], [9.047, 7.683, 9.758], [2.229, 6.995, 5.672], [0.096, 0.325, 11.404], [9.071, 9.065, 6.814], [2.196, 9.582, 5.387], [0.354, 1.001, 14.013], [1.453, 8.596, 7.712], [3.56, 4.339, 5.77], [7.591, 7.4, 10.545], [3.37, 10.364, 7.598], [10.142, 8.156, 10.81], [4.518, 7.212, 8.495], [3.714, 2.834, 6.456], [8.791, 1.724, 12.438], [5.15, 2.945, 16.257], [9.85, 0.543, 12.824], [8.161, 3.074, 11.737], [2.554, 2.156, 13.312], [0.784, 1.07, 10.151], [3.172, 4.31, 11.878], [3.457, 1.497, 5.527], [0.338, 9.916, 21.586], [3.842, 2.142, 21.794], [5.591, 0.813, 19.671], [2.193, 5.137, 15.904], [5.652, 8.756, 19.59], [7.341, 0.67, 23.175], [5.604, 3.589, 19.892], [7.336, 9.916, 21.588], [2.654, 0.203, 15.212], [5.654, 6.107, 19.728], [2.042, 3.592, 19.917], [5.588, 7.077, 23.606], [7.397, 5.09, 19.563], [3.84, 0.668, 23.173], [9.104, 2.396, 18.192], [7.358, 10.309, 19.42], [2.067, 7.761, 18.213], [2.089, 8.507, 22.07], [9.09, 3.26, 22.09], [9.087, 4.634, 23.559], [2.09, 1.82, 23.61], [9.244, 7.656, 18.291], [5.589, 8.507, 22.07], [0.335, 10.336, 19.488], [2.055, 2.41, 18.158], [5.549, 2.431, 18.214], [1.818, 6.527, 14.558], [3.818, 5.132, 19.557], [3.775, 10.351, 19.432], [7.338, 5.927, 23.185], [3.838, 5.927, 23.184], [7.388, 6.684, 17.979], [9.088, 7.076, 23.605], [5.588, 9.881, 23.537], [9.294, 5.5, 16.289], [2.087, 4.634, 23.559], [5.59, 3.259, 22.091], [3.118, 9.613, 12.102], [2.074, 0.928, 19.716], [3.335, 9.401, 17.72], [0.338, 5.926, 23.183], [3.642, 3.981, 17.938], [3.837, 4.667, 21.605], [0.34, 0.67, 23.174], [9.053, 0.875, 19.719], [7.191, 4.23, 14.946], [0.398, 7.932, 14.338], [0.338, 4.668, 21.604], [5.589, 4.635, 23.559], [7.339, 4.669, 21.604], [2.119, 8.859, 19.936], [0.339, 2.145, 21.795], [9.092, 9.879, 23.538], [2.088, 7.076, 23.604], [5.503, 8.608, 16.628], [3.839, 7.39, 21.789], [0.338, 7.39, 21.787], [9.089, 8.506, 22.07], [4.39, 4.657, 14.189], [9.081, 3.59, 19.881], [2.091, 3.259, 22.09], [9.09, 1.819, 23.612], [7.339, 7.39, 21.787], [7.341, 2.145, 21.796], [7.106, 0.256, 15.175], [3.821, 1.404, 18.012], [0.421, 5.085, 19.527], [5.592, 1.819, 23.613], [2.09, 9.882, 23.539], [9.054, 8.804, 19.941], [7.919, 9.283, 17.68], [3.834, 9.915, 21.586], [2.648, 7.861, 15.885], [7.395, 3.962, 17.847], [3.882, 6.791, 18.204], [7.136, 9.239, 15.974], [2.102, 6.192, 19.792], [9.419, 2.853, 16.131], [7.311, 1.4, 17.953], [9.138, 6.15, 19.744], [5.586, 7.43, 18.229], [3.712, 9.316, 15.738], [1.492, 8.558, 11.533], [4.237, 4.496, 16.016], [0.312, 1.312, 18.02], [8.541, 4.25, 12.777], [7.423, 5.176, 16.352], [7.126, 2.226, 14.871], [1.657, 2.527, 15.877], [8.28, 8.072, 15.139], [0.083, 4.171, 15.98], [0.301, 5.057, 14.006], [5.536, 5.7, 16.545], [0.433, 6.55, 18.009]]}, "structure_after_r2SCAN": {"cell_angstrom": [10.5, 10.5, 29.0], "elements": "Si O O O O Si O Si O O O O O O O O Si O O O O Si Si O Si Si Si Si O O O O O O O O O Si O O O Si Si O O O Si O Si Si Si Si O O Si O O O O O O O Si Si O O Si Si O Si O O O O O O O Hf O O O O O O Hf Hf Hf Hf Hf Hf Hf O O Hf Hf Hf Hf Hf Hf Hf Hf Hf Hf O O O O O Hf O O O Hf O O Hf O O O O O O O O O O O O O Hf O O Hf O O O O O Hf O O O O O O O O Ti O O O O Ti Ti Hg Ti O O Ti Hg O O Ti O O O", "tags": "0000011001100101111111111000100010000001101111100111010010010100111111102211121211121211122221211111122122122111212211122212221222112222111221121111111111111111111111", "positions_angstrom": [[9.438, 1.567, 7.523], [3.667, 6.087, 7.683], [10.252, 8.343, 5.903], [7.912, 2.169, 7.676], [0.241, 3.894, 8.804], [9.243, 8.234, 13.732], [3.083, 6.769, 12.791], [0.986, 3.529, 7.431], [6.335, 0.138, 7.438], [5.593, 5.926, 11.976], [5.645, 0.421, 11.823], [3.45, 8.221, 9.206], [4.907, 9.695, 5.546], [1.575, 2.491, 10.552], [9.073, 8.654, 8.402], [0.264, 4.321, 17.512], [9.742, 5.455, 12.647], [6.565, 2.892, 11.634], [10.524, 5.235, 11.231], [5.1, 9.548, 14.074], [9.147, 9.71, 13.031], [6.138, 7.112, 10.967], [4.082, 5.498, 12.468], [8.982, 6.876, 12.846], [9.847, 4.804, 9.796], [6.342, 1.71, 7.793], [2.511, 9.424, 8.616], [1.383, 8.343, 6.106], [0.196, 9.491, 17.579], [2.467, 2.821, 7.553], [5.47, 8.047, 7.486], [5.261, 2.635, 6.977], [4.05, 2.197, 11.037], [9.355, 0.16, 6.743], [1.267, 4.969, 6.757], [10.402, 2.577, 6.667], [9.43, 6.233, 9.143], [3.481, 10.419, 5.958], [10.253, 1.352, 8.917], [1.888, 10.456, 9.649], [5.43, 6.565, 9.608], [2.72, 5.62, 6.436], [1.72, 1.837, 14.388], [8.647, 3.752, 10.219], [5.982, 1.718, 9.384], [5.518, 8.429, 11.626], [2.764, 2.977, 11.568], [7.583, 8.795, 6.158], [6.082, 9.27, 6.622], [5.58, 1.777, 10.945], [4.815, 9.64, 12.434], [9.122, 7.707, 9.744], [2.229, 6.995, 5.672], [0.238, 0.436, 11.41], [9.071, 9.065, 6.814], [2.196, 9.582, 5.387], [0.273, 1.18, 13.934], [1.453, 8.596, 7.712], [3.56, 4.339, 5.77], [7.663, 7.492, 10.521], [3.37, 10.364, 7.598], [10.275, 8.193, 10.73], [4.518, 7.212, 8.495], [3.714, 2.834, 6.456], [8.764, 1.76, 12.217], [5.088, 3.27, 15.93], [9.829, 0.65, 12.727], [8.161, 3.159, 11.654], [2.318, 2.58, 13.068], [0.84, 1.126, 10.092], [3.193, 4.547, 11.46], [3.457, 1.497, 5.527], [0.217, 10.464, 21.177], [3.721, 2.69, 21.386], [5.466, 1.286, 19.292], [2.306, 5.551, 15.681], [5.517, 9.251, 19.275], [7.22, 1.218, 22.766], [5.521, 4.104, 19.527], [7.216, 10.464, 21.179], [2.743, 0.66, 14.87], [5.538, 6.606, 19.38], [1.925, 4.131, 19.513], [5.468, 7.624, 23.197], [7.28, 5.569, 19.147], [3.719, 1.216, 22.765], [8.955, 2.84, 17.841], [7.229, 10.768, 18.967], [1.908, 8.215, 17.815], [1.968, 9.055, 21.662], [8.969, 3.808, 21.682], [8.967, 5.182, 23.151], [1.97, 2.368, 23.201], [9.084, 8.17, 17.862], [5.469, 9.054, 21.662], [0.209, 10.815, 19.086], [1.942, 2.878, 17.819], [5.421, 2.888, 17.887], [1.821, 6.815, 14.321], [3.694, 5.647, 19.162], [3.635, 10.843, 19.058], [7.218, 6.474, 22.776], [3.718, 6.475, 22.776], [7.242, 7.114, 17.584], [8.968, 7.623, 23.197], [5.467, 10.429, 23.129], [9.157, 5.82, 15.849], [1.966, 5.182, 23.15], [5.469, 3.806, 21.682], [3.218, 9.672, 12.251], [1.947, 1.43, 19.365], [3.107, 9.904, 17.338], [0.218, 6.474, 22.775], [3.643, 4.398, 17.614], [3.716, 5.214, 21.197], [0.219, 1.218, 22.765], [8.912, 1.353, 19.322], [6.967, 4.645, 14.585], [0.243, 8.066, 14.272], [0.217, 5.216, 21.195], [5.468, 5.183, 23.15], [7.219, 5.216, 21.196], [1.981, 9.361, 19.532], [0.219, 2.693, 21.386], [8.971, 10.427, 23.13], [1.967, 7.624, 23.195], [5.32, 9.195, 16.474], [3.718, 7.938, 21.38], [0.217, 7.937, 21.378], [8.969, 9.053, 21.662], [4.233, 4.71, 13.853], [8.955, 4.106, 19.486], [1.97, 3.807, 21.682], [8.969, 2.366, 23.204], [7.218, 7.937, 21.379], [7.22, 2.692, 21.387], [7.294, 0.627, 14.774], [3.684, 1.857, 17.654], [0.263, 5.595, 19.105], [5.471, 2.367, 23.204], [1.969, 10.429, 23.13], [8.921, 9.316, 19.515], [7.705, 9.684, 17.232], [3.714, 10.463, 21.177], [2.569, 8.276, 15.543], [7.264, 4.43, 17.443], [3.774, 7.305, 17.854], [6.863, 9.602, 15.425], [1.947, 6.699, 19.356], [9.248, 3.166, 15.766], [7.181, 1.847, 17.555], [9.006, 6.67, 19.325], [5.494, 7.919, 17.938], [3.639, 9.714, 15.515], [1.59, 8.665, 11.524], [4.183, 4.852, 15.678], [0.195, 1.789, 17.672], [8.647, 4.271, 12.725], [7.269, 5.658, 15.916], [6.978, 2.61, 14.615], [1.554, 2.917, 15.603], [8.016, 8.24, 14.845], [-0.104, 4.474, 15.637], [0.373, 5.265, 13.817], [5.381, 6.175, 16.089], [0.271, 7.017, 17.545]]}, "run_times": ["melt and quench of 2 cells with the learned potential PET-MAD, 64 runs (166 atoms): 3,304 to 5,383 s each on 4 vCPUs (AMD EPYC, Intel Xeon).", "r²SCAN relaxation, 123 runs (166 atoms): 114 to 1,283 s each on 16 vCPUs (AMD EPYC, Intel Xeon).", "HSE06 single point, 4 runs (166 atoms): 434 to 530 s each on 16 vCPUs (AMD EPYC)."]}